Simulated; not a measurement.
{"formula": "C4H8BrNO2", "space_group": "P2_12_12_1", "property": "orbital make-up of the electronic states", "method": {"name": "r²SCAN+rVV10, with Löwdin's projections of the states", "program": "our DFT code", "known_error": "In our tests on 61 crystals, our DFT code and VASP agreed within 0.05 eV on a centre and 1 point on a share nine times in ten, but another choice of orbitals often changes a share by 10 to 60% of itself, and typically moves a centre by 0.1 eV, or by 0.3 for an early metal's d and 0.7 for a metal's p."}, "notes": ["Our DFT code projects the states on free atoms' orbitals, made orthogonal by Löwdin's method, and our own script averages over energy, so counts and shares are approximate.", "A shell's centre is the mean energy of the middle 80% of its filled states, over all its element's atoms, and its marks are the means around their 10% and 90% points. Its count includes its share of the bonds, so a formally empty shell has one too.", "What a shell has below the lowest energy that is counted, as in the 2s bands of N, O and F, is left out, so its count can be short.", "Energies are from the valence-band top, and states are counted down to −12 eV. A shell may have gaps between its marks, so its centre is a mean and needn't be a level. Weight in a distant band can pull a mark far out, and the centre too.", "The shares of the highest filled and the lowest empty state are means over any states that are degenerate with them. Those within 0.3 eV can differ, since a flatter band nearby can outweigh that state.", "The rest of the states lies in shells that aren't named, such as most elements' outer s, or in no orbital, as between the atoms.", "These states are calculated without spin–orbit coupling, which would split Br 4p.", "The remaining notes are on the crystal's structure and ground state.", "In a crystal of molecules, the gap in r²SCAN+rVV10 was typically 35 to 45% narrower than by G₀W₀ in our tests."], "values": {"filled_shells": {"C 2p": {"electrons_per_atom": 2.6, "centre_eV": -5.05, "lower_mark_eV": -9.0, "upper_mark_eV": -2.2}, "H 1s": {"electrons_per_atom": 0.6, "centre_eV": -5.52, "lower_mark_eV": -9.2, "upper_mark_eV": -2.1}, "O 2p": {"electrons_per_atom": 4.4, "centre_eV": -3.64, "lower_mark_eV": -7.7, "upper_mark_eV": -0.9}, "N 2p": {"electrons_per_atom": 3.9, "centre_eV": -7.55, "lower_mark_eV": -9.2, "upper_mark_eV": -4.1}, "Br 4p": {"electrons_per_atom": 5.7, "centre_eV": -0.27, "lower_mark_eV": -0.7, "upper_mark_eV": -0.1}}, "shares_within_0.3_eV_of_the_valence_band_top_percent": {"Br 4p": 90, "C 2p": 3, "N 2p": 3, "O 2p": 2, "H 1s": 1, "the rest": 1}, "shares_within_0.3_eV_of_the_conduction_band_bottom_percent": {"C 2p": 50, "O 2p": 32, "H 1s": 8, "N 2p": 1, "Br 4p": 1, "the rest": 8}, "shares_of_the_highest_filled_state_percent": {"Br 4p": 88, "C 2p": 4, "O 2p": 4, "N 2p": 1, "H 1s": 1, "the rest": 1}, "shares_of_the_lowest_empty_state_percent": {"C 2p": 49, "O 2p": 31, "H 1s": 9, "N 2p": 1, "Br 4p": 1, "the rest": 9}}, "structure": {"cell": {"a": 6.098, "b": 9.309, "c": 10.942}, "sites": [["C", "4a", 0.0913, 0.1541, 0.3819], ["C", "4a", 0.142, 0.8703, 0.7285], ["C", "4a", 0.1841, 0.2339, 0.2721], ["C", "4a", 0.2345, 0.016, 0.7637], ["H", "4a", -0.0127, 0.8558, 0.7773], ["H", "4a", 0.046, 0.4165, 0.9282], ["H", "4a", 0.0825, 0.6723, 0.1028], ["H", "4a", 0.0572, 0.2466, 0.2026], ["H", "4a", 0.0802, 0.7566, 0.5682], ["H", "4a", 0.1839, 0.1735, 0.4657], ["H", "4a", 0.2284, 0.9055, 0.5479], ["H", "4a", 0.2487, 0.3389, 0.2963], ["O", "4a", 0.1164, 0.0012, 0.3518], ["O", "4a", 0.1852, 0.1313, 0.7215], ["N", "4a", 0.0971, 0.8633, 0.596], ["Br", "4a", 0.0984, 0.5328, 0.4885]], "relaxed_in": "r²SCAN+rVV10", "starting_structure": "a measured one from the Crystallography Open Database"}, "ground_state": {"method": "r²SCAN+rVV10", "program": "our DFT code", "energy_above_hull_meV_per_atom": 165, "magnetic_order": "none"}, "run_times": {"this_property": ["Our DFT code, r²SCAN+rVV10 single point with density of states (64 atoms, 36 k-points, 270-point k-mesh for the density of states): 3.1 min on 16 vCPUs (Intel Xeon)."]}}